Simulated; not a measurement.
{"formula": "Fe14CoGa", "space_group": "Cmmm", "property": "plasma frequency and Fermi velocity", "method": {"name": "r²SCAN", "program": "The DFT code and BoltzTraP2 26.3.1", "known_error": "In our tests on 28 metals, its plasma frequencies missed the measured ones by 13% in the median and were mostly too high, most of all in the magnets Fe and FeSn, at 1.7 and 2.6 times the measured."}, "notes": ["BoltzTraP2 interpolated the bands from 1281 irreducible k-points. The sums over the Fermi surface are at 300 K, without spin–orbit coupling. The plasma frequency is Drude's, unscreened. All electrons are taken to have one mean free path λ, which isn't calculated. Correlations that make electrons heavier are left out.", "These are the figures of the magnetic order that is given, and can change much with that order.", "The remaining notes are on the crystal's structure and ground state.", "r²SCAN puts the magnetic metals Cr, Fe and Co too low in energy beside many of their compounds, so one that has been made can seem unstable, most of all where that element is among its competing phases.", "r²SCAN can give a metal moments that are too large, or that the real one lacks, and can choose the wrong order."], "structure": {"cell": {"a": 5.782, "b": 8.077, "c": 8.07}, "sites": [["Fe", "2a", 0, 0, 0], ["Fe", "2b", 0.5, 0, 0], ["Fe", "4e", 0.25, 0.25, 0], ["Fe", "4f", 0.25, 0.25, 0.5], ["Fe", "8n", 0, 0.2467, 0.2503], ["Fe", "8o", 0.2573, 0, 0.2487], ["Co", "2c", 0.5, 0, 0.5], ["Ga", "2d", 0, 0, 0.5]], "relaxed_in": "r²SCAN", "starting_structure": "a calculated one from the Alexandria database"}, "values": {"plasma_frequency_eV": 4.8, "rms_fermi_velocity_1e5_m_per_s": 4.92, "resistivity_times_mean_free_path_1e-16_ohm_m2": 12.8, "lowest_plasma_frequency_eV": 4.68, "highest_plasma_frequency_eV": 5.02, "resistivity_times_mean_free_path_along_best_axis_1e-16_ohm_m2": 10.8, "resistivity_times_mean_free_path_along_worst_axis_1e-16_ohm_m2": 14.4, "spin_polarisation_of_current_percent": 63}, "ground_state": {"method": "r²SCAN", "program": "dft", "energy_above_hull_meV_per_atom": 6, "magnetic_order": "ferromagnetic"}, "notes_on_the_results": {"notes": ["The plasma frequency is 5.02 eV along a, 4.69 along b and 4.68 along c, with a root mean square of 4.80.", "The resistivity times λ is 10.8 × 10⁻¹⁶ Ω m² along a, 13.9 along b and 14.4 along c, with a harmonic mean of 12.8.", "The mean plasma frequency is 4.33 eV for the majority spin and 2.06 eV for the minority spin, which add in squares. In these sums the two spins have 0.14 and 0.28 states per eV and atom, with root-mean-square velocities of 7.64 and 2.59 × 10⁵ m/s. With one relaxation time, the current's spin polarisation is 63%, in favour of the majority spin."]}, "run_times": {"this_property": ["r²SCAN single point with band energies, 16 runs (16 atoms, 1,152 k-points, spin-polarised): from 72 s (bands at 160 k-points) to 2.2 min (bands at 214 k-points) on 16 vCPUs (AMD EPYC), summing to 25 min.", "BoltzTraP2, band interpolation and Boltzmann transport, 4 runs (16 atoms): from 18 s (24 bands, 78 irreducible k-points) to 31 s (25 bands, 1,281 irreducible k-points) on 4 vCPUs (Intel Xeon), summing to 94 s.", "Together these used 6.8 vCPU-hours."]}}